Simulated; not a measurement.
{"formula": "Zr3Ni4Ge4", "space_group": "Immm", "property": "Seebeck coefficient against doping and temperature", "of": {"carriers": "holes"}, "method": {"name": "Boltzmann equation at a constant relaxation time, on HSE06's bands with spin–orbit coupling, as our own script fitted them to its levels and r²SCAN's", "program": "The DFT code and BoltzTraP2 26.3.1", "known_error": "In our tests on five undoped semimetals at 300 K, it had the wrong sign in two, and missed the measured coefficients by 8 to 79 μV/K, while it gave another, Fe₂VAl, a false gap of about 1 eV. In later tests with the DFT code on ScAs and WSi₂, whose bands overlap by over 1 eV, it had the right signs, and missed their small coefficients by up to 7 μV/K. Our only test on a doped crystal whose bands overlap by over 0.1 eV in r²SCAN was Cu₃SbSe₄, which is really a semiconductor, and there it missed measured coefficients by up to 370 μV/K."}, "notes": ["BoltzTraP2 interpolated the bands from 825 k-points that symmetry leaves distinct, and misses further points near the edges by about 9 meV.", "Each mass is that of one parabolic band with as many holes and the same conductivity or Seebeck coefficient. Those are of the holes alone, and count the undoped crystal's own among them.", "The values without an axis are for grains of all orientations side by side.", "While one sign of carrier conducts, the coefficient depends on how the relaxation time changes with energy, and not on its length. The second set of values has scattering in proportion to the density of states, which in doped crystals missed measurements by more, nearly always falling short, and sometimes had the wrong sign. Among undoped semimetals it had the measured sign in CoSi, NbP, NbAs, TaAs and ScAs, but on r²SCAN's bands not in Fe₂VAl.", "Doping only moves the Fermi level in the static crystal's bands, which is crude at 10²¹ per cm³. Phonon drag and polarons are left out, and whether the crystal can be so doped or so heated isn't calculated."], "caution": "Some of these results are doubtful; see the notes after them.", "values": {"net_doping_per_cm3": [1e+18, 1e+19, 1e+20, 1e+21], "seebeck_coefficient_microvolt_per_K": {"300 K": [10, 10, 11, 20], "600 K": [19, 19, 20, 27], "900 K": [20, 20, 21, 26]}, "seebeck_coefficient_with_scattering_by_density_of_states_microvolt_per_K": {"300 K": [82, 82, 82, 38], "600 K": [80, 80, 78, 43], "900 K": [62, 62, 60, 35]}, "seebeck_coefficient_by_axis_microvolt_per_K": {"a": {"300 K": [13, 13, 13, 15], "600 K": [23, 23, 23, 24], "900 K": [27, 27, 28, 28]}, "b": {"300 K": [27, 28, 28, 29], "600 K": [40, 40, 41, 39], "900 K": [36, 36, 37, 35]}, "c": {"300 K": [-66, -66, -63, 1], "600 K": [-76, -75, -73, -20], "900 K": [-69, -68, -66, -24]}}, "conductivity_over_relaxation_time_1e18_per_ohm_m_s": {"300 K": [95, 96, 96, 120], "600 K": [110, 110, 110, 120], "900 K": [120, 120, 120, 130]}, "conductivity_over_relaxation_time_by_axis_1e18_per_ohm_m_s": {"a": {"300 K": [160, 160, 160, 190], "600 K": [170, 170, 170, 200], "900 K": [180, 180, 180, 200]}, "b": {"300 K": [97, 97, 99, 140], "600 K": [110, 110, 110, 140], "900 K": [130, 130, 130, 150]}, "c": {"300 K": [28, 28, 27, 21], "600 K": [33, 33, 32, 26], "900 K": [39, 38, 38, 33]}}, "undoped_seebeck_coefficient_microvolt_per_K": {"300 K": 10, "600 K": 19, "900 K": 20}, "undoped_seebeck_coefficient_with_scattering_by_density_of_states_microvolt_per_K": {"300 K": 82, "600 K": 80, "900 K": 62}, "undoped_seebeck_coefficient_by_axis_microvolt_per_K": {"a": {"300 K": 13, "600 K": 23, "900 K": 27}, "b": {"300 K": 27, "600 K": 40, "900 K": 36}, "c": {"300 K": -66, "600 K": -76, "900 K": -69}}, "undoped_conductivity_over_relaxation_time_1e18_per_ohm_m_s": {"300 K": 95, "600 K": 110, "900 K": 120}, "undoped_conductivity_over_relaxation_time_by_axis_1e18_per_ohm_m_s": {"a": {"300 K": 160, "600 K": 170, "900 K": 180}, "b": {"300 K": 97, "600 K": 110, "900 K": 130}, "c": {"300 K": 28, "600 K": 33, "900 K": 39}}, "undoped_carriers_of_each_sign_per_cm3": {"300 K": 6.4e+20, "600 K": 8e+20, "900 K": 1e+21}, "fermi_level_below_the_valence_band_top_eV": {"300 K": [0.49, 0.49, 0.49, 0.57], "600 K": [0.51, 0.51, 0.51, 0.58], "900 K": [0.52, 0.52, 0.53, 0.59]}, "conductivity_mass_in_electron_masses": {"300 K": [0.22, 0.22, 0.22, 0.26], "600 K": [0.25, 0.25, 0.25, 0.3], "900 K": [0.3, 0.3, 0.31, 0.36]}, "seebeck_mass_in_electron_masses": {"300 K": [0.82, 0.82, 0.83, 0.83], "600 K": [0.81, 0.81, 0.81, 0.77], "900 K": [0.78, 0.78, 0.78, 0.74]}, "highest_power_factor_over_relaxation_time_1e10_W_per_m_K2_s": {"300 K": 4.5, "600 K": 8.7, "900 K": 8.6}, "doping_at_that_power_factor_per_cm3": {"300 K": 1e+21, "600 K": 1e+21, "900 K": 1e+21}, "seebeck_coefficient_at_that_power_factor_microvolt_per_K": {"300 K": 20, "600 K": 27, "900 K": 26}, "overlap_of_these_bands_eV": 0.54}, "structure": {"cell": {"a": 3.919, "b": 6.5, "c": 12.927}, "sites": [["Zr", "2a", 0, 0, 0], ["Zr", "4j", 0.5, 0, 0.3719], ["Ni", "8l", 0, 0.3009, 0.3226], ["Ge", "4h", 0, 0.1993, 0.5], ["Ge", "4i", 0, 0, 0.2133]], "relaxed_in": "r²SCAN", "starting_structure": "a calculated one from the Materials Cloud three-dimensional crystals database, as copied in the data set Massive Atomic Diversity"}, "ground_state": {"method": "r²SCAN", "program": "dft", "energy_above_hull_meV_per_atom": 0, "magnetic_order": "none"}, "notes_on_the_results": {"notes": ["The bands are r²SCAN's, corrected by a fit to HSE06's own levels at 54 k-points. Near the edges the fit misses a point that is left out of it by about 10 meV, on average.", "The bands have an overlap of 0.54 eV, against an overlap of 0.41 eV in r²SCAN with spin–orbit coupling. A narrow gap or an overlap can change much with the method, and these results with it. HSE06 was made self-consistent on a thin k-mesh, which can widen a narrow gap by about 0.05 eV.", "Within 0.3 eV of their top, the valence bands have maxima at a point near k = (0.19, 0, 0.02) (2 valleys). Here k is in the reciprocal axes of the conventional cell. Valleys with a barrier of under 15 meV between them count as one.", "If the real crystal has a gap, even HSE06 may leave it too narrow or closed, since the structure was relaxed without one, which can move the bonds that set it.", "The undoped crystal's own electrons and holes change the coefficient by 10 μV/K or more up to 10²⁰ per cm³ at 300 K, up to 10²¹ at 600 K and up to 10²¹ at 900 K, and the second set's often at heavier doping and lower temperature too. Those values hang on the overlap, and on giving electrons and holes the same relaxation time.", "The undoped values hang on the overlap, and the coefficient above all on the assumption that electrons and holes have the same relaxation time.", "The highest power factor is sought among the dopings of 10¹⁷ to 10²¹ per cm³ that give the coefficient the carriers' own sign, and leave the Fermi level within 0.5 eV of the overlap. At 300, 600 and 900 K it is still rising at one of those limits. At 300, 600 and 900 K its coefficient is under 100 μV/K in size, so the carriers' own conduction of heat would leave a poor thermoelectric."]}, "run_times": {"this_property": ["r²SCAN+SOC single point with band energies, 14 runs (11 atoms, 432 k-points): from 24 s (bands at 12 k-points) to 57 s (bands at 89 k-points) on 16 vCPUs (AMD EPYC), summing to 9.7 min.", "Gaussian-process model of a hybrid's correction to the bands, 4 runs: 3 to 4 s each on 4 vCPUs (AMD EPYC), summing to 13 s.", "HSE06+SOC single point with band energies, 6 runs (11 atoms, 36 k-points, light settings): from 5.2 min (bands at 6 k-points) to 9.2 min (bands at 9 k-points) on 16 vCPUs (AMD EPYC), summing to 41 min.", "BoltzTraP2, band interpolation and Boltzmann transport (11 atoms, 10 bands, 825 irreducible k-points): 30 s on 4 vCPUs (AMD EPYC).", "BoltzTraP2, band interpolation and search for valleys (11 atoms, 10 bands, 825 irreducible k-points): 22 s on 4 vCPUs (AMD EPYC).", "Together these used 13 vCPU-hours."]}}